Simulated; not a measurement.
{"formula": "Ag2NiSnF8", "space_group": "P2/m", "property": "Bader charges", "method": {"name": "r²SCAN+U (U = 2.4 eV on Ni), with Bader's analysis of the density", "program": "our DFT code", "known_error": "In our tests on over 100 crystals, our DFT code's and VASP's mean charges of an element differed by 0.01 e in the median, and by about 0.3 e at most, in perchlorates, where our DFT code's match a calculation with all the electrons."}, "notes": ["A Bader charge is not an oxidation state: in a salt it's usually smaller, and in an alloy it also counts how the atoms share the space.", "Our own script averages the atoms' charges, and gives any maximum of the density on a bond between two like atoms of a non-metal or metalloid to those atoms.", "The values leave out spin–orbit coupling.", "The remaining notes are on the crystal's structure and ground state.", "In our tests on five chlorides and bromides, the gap in r²SCAN with a U was up to 1.5 eV too narrow. We have tested no fluoride, whose gap may be several eV too narrow.", "r²SCAN+U can choose the wrong magnetic order, or give one to a crystal that really has none."], "values": {"mean_charges_e": {"Ag": 0.82, "Ni": 1.49, "Sn": 2.82, "F": -0.74}, "mean_basin_volumes_Å3": {"Ag": 19.6, "Ni": 9.6, "Sn": 9.5, "F": 15.1}}, "structure": {"cell": {"a": 5.054, "b": 6.361, "c": 5.578, "beta": 91.76}, "sites": [["Ag", "2i", 0, 0.23, 0], ["Ni", "1g", 0.5, 0, 0.5], ["Sn", "1h", 0.5, 0.5, 0.5], ["F", "2m", 0.2725, 0, 0.223], ["F", "2n", 0.264, 0.5, 0.2143], ["F", "4o", 0.2947, 0.263, 0.6372]], "relaxed_in": "r²SCAN+U (U = 2.4 eV on Ni)", "starting_structure": "a calculated one from the Alexandria database"}, "ground_state": {"method": "r²SCAN+U", "program": "our DFT code", "energy_above_hull_meV_per_atom": 80, "magnetic_order": "antiferromagnetic"}, "run_times": {"this_property": ["Our DFT code, r²SCAN+U single point with Bader charges (24 atoms, 120 k-points, spin-polarised): 29 s on 16 vCPUs (AMD EPYC)."]}}